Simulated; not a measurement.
{"fragment": "Si2Cl6", "formula": "Si2Cl6", "covered_by": "Cl*, 10 in the cell, or 7.4 a nm²", "face": "Mo₃Si(110)", "about": "Part of a network of reactions for the thermal atomic layer deposition of Mo3Si on itself. The slab was cut from the crystal at rev-vdW-DF2's lattice (a = 4.891 Å), and is 6.7 Å thick, with its lowest 44% of atoms held and Si outermost. In rev-vdW-DF2 it had the lowest surface energy of 15 endings of 5 low-index faces that aren't polar, each in its smallest cell, at chemical potentials midway between those of the film's equilibria with its two neighbouring solids. In rev-vdW-DF2's tests of this slab with Cl, CO and an adatom, a finer k-mesh than the energies' moved an energy of adsorption by up to 0.008 eV (0.5%), a wider cell (where the site was the same) by 0.005 eV (0.3%), and more held layers by 0.05 eV (3.1%), where the percentages are of those energies' mean size.", "method": "Plane-wave PAW DFT in our DFT code. rev-vdW-DF2 made the structures and vibrations, from starts that learned potentials proposed, and r²SCAN+rVV10, optB88-vdW and RPBE are single points on those structures. optB88-vdW is close kin to rev-vdW-DF2, so their agreement shows little. RPBE has no dispersion, so it binds large fragments too weakly, to the slab and to each other. A star marks what is adsorbed. Energies are electronic, with no zero-point energy unless they say so. PET-MAD ran with D3 dispersion. The slab is Mo48Si24, with its lowest 32 atoms held, in a cell of 1.35 nm² by 27.5 Å, with a dipole correction. Its k-mesh is 2×2 shifted for structures and 3×3 shifted for energies, which are extrapolated from a Gaussian smearing of 0.2 eV. Each energy had a search for lower electronic states. rev-vdW-DF2's also tested for a magnet, and the other methods have spin only where it found one. In a bond or a structure the slab's atoms are marked (s) and the layer's (l), and z is from the slab's highest atom under the layer alone. Atoms count as bonded within 1.22 times the sum of their covalent radii plus 0.1 Å, and hollows of different stacking aren't told apart. Wavenumbers are with the slab held still, so by the reduced mass the stretch of a bond to one of its atoms is too low, by up to about half where that atom is much the lighter. The layer is held still too, so the stretch of a heavy atom's bond to one of its light atoms can be several times too low. The layer's copies are spectators, and whatever the equation names is added to them. Every structure has that same count, which stay whole on the slab but are arranged anew, and its energy is taken against the layer alone, as its own search arranged it, which needn't be the lowest way. What is added can squeeze the spectators into the rest of a small cell, which can cost more than on a wide face at this coverage. Only a metal atom that is added, bare or in a complex, may bond to spectators, and not if one of its ligands is their like. Any other bond to one counts as another species, and so as another step. Whether such a layer would form, or last at a process's temperature, isn't tested here.", "the_layer_alone_in_rev-vdW-DF2": {"copies_by_their_bonds": {"Cl to 1 Mo and 1 Si": 6, "Cl to 1 Mo": 2, "Cl to 1 Si": 2}}, "known_errors": ["Against 9 binding energies of H, O and small molecules on Ru, Rh and Ir, derived from measurements, the mean absolute error was 0.33 eV (29% of the mean size) in rev-vdW-DF2, 0.49 (43%) in r²SCAN+rVV10, 0.33 (29%) in optB88-vdW and 0.29 (25%) in RPBE. In rev-vdW-DF2, all of them were too strong. RPBE's error is mostly that of NH₃ and two alkanes, which it binds too weakly or not at all. In rev-vdW-DF2, 7 differences between them of over 0.2 eV (0.61 on average) were 25% off, and 100% had the right sign. So rev-vdW-DF2 missed our pass mark (0.2 eV and 25%, with differences under 50% off and 85% right in sign). Trends between faces are barely tested. No measured case had a halogen, a precursor or a large ligand, or was on Mo or a compound.", "That check is of clean faces. Among spectators only two values were checked, water's binding among O on Ru and CO's barrier to burning among O on Rh (with 0.44 of a layer, against the measured 0.5), and the mean absolute error was 0.18 eV (20% of the mean size) in rev-vdW-DF2, 0.33 (37%) in r²SCAN+rVV10, 0.18 (21%) in optB88-vdW and 0.27 (30%) in RPBE. These are too few for a pass.", "A lower arrangement may exist. A fragment that is no step's reactant has seldom had such a start.", "Of 161 random states and tops on covered faces, a search twice as long from another seed found one lower by over 0.1 eV for 29 (18%), by 1.12 eV at most, and only a higher one for 25. It found one for 1 of the 2 that had none.", "In 14 random cases with no spin in the narrower cells, VASP's r²SCAN+rVV10 gave the saddles' heights over their two ends within 0.008 eV of this program's on average (1.0% of their mean size), and 0.04 eV at worst."], "search": "The learned potential PET-MAD relaxed 56 starts, and then 32 changes to the lowest. The starts brought the free molecule down onto the layer or into a hole in it, or took its poses from the clean face, so a lower form may lie behind a barrier. Another learned potential relaxed the lowest again. DFT relaxed 5 of the proposed structures.", "reaction": "Si2Cl6(g) → Si2Cl6*", "its_energy_eV": {"covered": {"rev-vdW-DF2": -0.45, "r²SCAN+rVV10": -0.5, "optB88-vdW": -0.65, "RPBE": 0.33, "range": "0.98 eV, 203% of their mean size (0.20 eV without RPBE)", "signs": "differ, but only by RPBE's"}, "clean": {"rev-vdW-DF2": -0.66, "r²SCAN+rVV10": -0.71, "optB88-vdW": -0.74, "RPBE": 0.93}}, "rise_from_the_clean_face_eV": {"rev-vdW-DF2": 0.21, "r²SCAN+rVV10": 0.21, "optB88-vdW": 0.09, "RPBE": -0.6, "range": "0.81 eV, 292% of their mean size (0.12 eV without RPBE)", "signs": "differ, but only by RPBE's"}, "in_rev-vdW-DF2": {"bonded": "it lies clear of the slab", "bonded_on_the_clean_face": "Cl to 1 Mo (×3)", "bonds_to_the_slab_Å": "none, and the nearest contact is 4.27 Å", "own_bonds_Å": {"Cl1–Si2": 2.05, "Si2–Cl3": 2.05, "Si2–Cl4": 2.05, "Si2–Si5": 2.35, "Si5–Cl6": 2.05, "Si5–Cl7": 2.05, "Si5–Cl8": 2.05}, "bader_charge_e": 0.01, "bader_charges_e": {"Cl1": -0.71, "Si2": 2.15, "Cl3": -0.72, "Cl4": -0.71, "Si5": 2.15, "Cl6": -0.71, "Cl7": -0.71, "Cl8": -0.72}, "work_function_eV": {"the_layer_alone": 5.65, "with_it": 5.59}, "wavenumbers_cm-1": "8 14 17 30 32 39 42 64 65 116 118 123 166 167 198 199 227 329 432 562 564 574 582 590", "to_the_nearest_spectators_Å": ["Cl3–Cl(l) 3.57", "Cl3–Cl(l) 3.58", "Cl8–Cl(l) 3.60"], "structure_Å": "Cl1 0.00 0.00 4.97; Si2 0.17 2.01 5.35; Cl3 -0.80 3.07 3.90; Cl4 -0.68 2.44 7.16; Si5 2.44 2.62 5.41; Cl6 3.21 2.15 7.25; Cl7 2.61 4.63 5.08; Cl8 3.50 1.59 3.98; Cl(l) 0.66 0.87 1.50; Cl(l) -3.44 3.91 1.62; Cl(l) 3.27 -1.45 2.07"}, "notes": ["Si2Cl6* is bound differently on the clean face (Cl to 1 Mo (×3)), so the two faces' values are of unlike states."], "run_times": ["a search for a fragment's layers with the learned potential PET-MAD (92 atoms): 3,029 s on 16 vCPUs (AMD EPYC).", "anneals by molecular dynamics, and relaxations with a learned potential, and not DFT (82 atoms): 42 s on one shared H100.", "relaxations with a learned potential, and not DFT, 2 runs (82 to 90 atoms): 2 s each on one shared H100.", "rev-vdW-DF2 relaxation of a slab in our DFT code, 9 runs (82 to 90 atoms): 70 to 668 s each on 16 vCPUs (AMD EPYC, Intel Xeon).", "rev-vdW-DF2 single point on a slab in our DFT code, with a search for lower electronic states, 4 runs (82 to 90 atoms): 28 to 513 s each on 16 vCPUs (AMD EPYC).", "a search for a fragment's poses with the learned potential PET-MAD (80 atoms): 651 s on 16 vCPUs (AMD EPYC).", "a search for a fragment's poses among spectators with the learned potential PET-MAD (90 atoms): 386 s on 16 vCPUs (AMD EPYC).", "r²SCAN+rVV10 single point on a slab in our DFT code, with a search for lower electronic states, 2 runs (82 to 90 atoms): 184 to 188 s each on 16 vCPUs (AMD EPYC).", "optB88-vdW single point on a slab in our DFT code, with a search for lower electronic states, 2 runs (82 to 90 atoms): 51 to 150 s each on 16 vCPUs (AMD EPYC, Intel Xeon).", "RPBE single point on a slab in our DFT code, with a search for lower electronic states, 2 runs (82 to 90 atoms): 49 to 58 s each on 16 vCPUs (AMD EPYC, Intel Xeon).", "rev-vdW-DF2 force constants of an adsorbate by finite differences in our DFT code, 2 runs (90 atoms): 381 to 419 s each on 16 vCPUs (AMD EPYC)."]}